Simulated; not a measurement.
{"formula": "SrSn2", "space_group": "P6_3mc", "property": "relaxed structure and formation energy", "method": {"name": "r²SCAN", "program": "dft", "known_error": "On alloys and other crystals with few anions or none in our tests, it missed measured formation enthalpies by 0.05 eV per atom and volumes by 1.5% on average. Its competing phases and elements may have used any of our builds. Put on one zero, their energies agreed within 0.13 meV per atom in nine of ten, but about one magnetic run in fifty ended in another state."}, "notes": ["A learned potential took the relaxation's first steps, and DFT finished it. No distortion of lower symmetry was looked for, except any that an order of spins or orbitals brings, so the crystal may be unstable against one.", "The values with spin–orbit coupling rest on a further run, with no atom moved. All the others leave it out.", "The hull is built from a list of measured and predicted phases of these elements, in the same method. Most of those were relaxed by a learned potential and then loosely by DFT, which in a few left the potential's cell as it was.", "The states at the Fermi level are averaged over about 0.1 eV.", "A label such as Sn1 counts that element's sites, in the structure's order.", "The formation energy is relative to fcc Sr (ferromagnetic in r²SCAN, unlike the real metal; the moments lower that metal by about 8 meV per Sr atom) and grey Sn.", "r²SCAN puts grey tin, the reference for Sn, about 0.1 eV per atom too far below white tin, the metal (against the real difference in Mehl et al., arXiv:2010.07168). So a metal's formation energy can be about 0.1 eV too high for each Sn atom, as our fit to measured intermetallics also finds, with a wide scatter. That changes its energy above the hull only where elemental Sn is a competing phase."], "structure": {"cell": {"a": 4.567, "c": 11.246}, "sites": [["Sr", "2b", "1/3", "2/3", 0], ["Sn", "2a", 0, 0, 0.2048], ["Sn", "2b", "1/3", "2/3", 0.3174]], "relaxed_in": "r²SCAN", "before_relaxation": {"source": "a guess, made by putting other elements into another crystal's structure, and relaxing or resizing it with learned potentials", "space_group": "P6_3mc", "cell": {"a": 4.562, "c": 11.24}, "sites": [["Sr", "2b", "1/3", "2/3", 0], ["Sn", "2a", 0, 0, 0.2045], ["Sn", "2b", "1/3", "2/3", 0.3181]]}}, "values": {"formation_energy_eV_per_atom": -0.604, "energy_above_hull_meV_per_atom": 0, "cohesive_energy_eV_per_atom": 3.38, "band_gap_eV": 0.0, "states_at_fermi_level_per_eV_per_atom": 0.07, "unenhanced_sommerfeld_coefficient_mJ_per_K2_per_mol_of_atoms": 0.17, "density_g_per_cm3": 5.31, "volume_Å3_per_atom": 33.86, "magnetic_order": "none", "formation_energy_with_spin_orbit_eV_per_atom": -0.605, "band_gap_with_spin_orbit_eV": 0.0, "states_at_fermi_level_with_spin_orbit_per_eV_per_atom": 0.07, "dimensions_of_bonding": 3, "is_polar": true, "nearest_neighbours_Å": {"Sn–Sn": 2.92, "Sr–Sn": 3.34}, "neighbours": {"Sr": "7 Sn (3 at 3.34, 3 at 3.50 and 1 at 3.57 Å) [3 more Sn at 4.24 Å]", "Sn1": "3 Sn at 2.92 Å and 3 Sr at 3.50 Å", "Sn2": "3 Sn at 2.92 Å and 4 Sr (3 at 3.34 and 1 at 3.57 Å)"}, "lowest_mixture_of_other_formulas": [{"formula": "Sr3Sn5", "space_group": "Cmcm", "share_of_atoms": 0.889, "formation_energy_eV_per_atom": -0.629, "structure_is_from": "the Materials Project"}, {"formula": "Sn", "share_of_atoms": 0.111}], "energy_above_that_mixture_meV_per_atom": -45}, "notes_on_the_results": {"notes": ["Another structure of this formula, one built by analogy with a form of BaSn₂, in space group P-3m1, lies 12 meV per atom above the crystal.", "The relaxed crystal is itself among the listed phases, one built by analogy with a form of CaGe₂.", "No moments survive from a start with parallel spins.", "It has no gap, as the valence and conduction bands overlap, by at least 0.38 eV.", "With spin–orbit coupling it has no gap, as the valence and conduction bands overlap by at least 0.33 eV. Without it there is none, as they overlap by at least 0.38 eV. The two overlaps come from different k-points, so a change in them needn't all be the coupling's."]}, "run_times": {"relaxation_and_ground_state": ["The learned potential PET-MAD, first guess at the structure, which DFT may not use (6 atoms): 9 s on 4 vCPUs (AMD EPYC).", "r²SCAN single point, 4 runs (6 atoms): from 10 s (256 k-points, light settings) to 29 s (256 k-points, spin-polarised, light settings) on 4 vCPUs (Intel Xeon), summing to 76 s.", "r²SCAN relaxation (6 atoms, 256 k-points, 5 steps): 30 s on 4 vCPUs (Intel Xeon).", "r²SCAN single point with band energies, 3 runs (6 atoms, 324 k-points): from 24 s (bands at 14 k-points) to 29 s (bands at 120 k-points) on 4 vCPUs (Intel Xeon), summing to 80 s.", "r²SCAN single point with band energies (6 atoms, 324 k-points, bands at 280 k-points): 19 s on 16 vCPUs (Intel Xeon).", "r²SCAN single point with density of states (6 atoms, 147 k-points, 1,176-point k-mesh for the density of states): 39 s on 4 vCPUs (Intel Xeon).", "r²SCAN+SOC single point with density of states (6 atoms, 147 k-points, 1,176-point k-mesh for the density of states): 53 s on 16 vCPUs (Intel Xeon).", "r²SCAN+SOC single point with band energies (6 atoms, 147 k-points, bands at 10 k-points): 28 s on 4 vCPUs (Intel Xeon).", "Together these used 37 vCPU-minutes."]}}